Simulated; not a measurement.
{"material": "A free film of polar orthorhombic (Pca2₁) Hf0.5Zr0.5O2 with (010) faces, 6 layers of cations thick, at its crystal's own lattice, with 1 × (O added as a peroxide) on each face of the cell", "series": ["A free film of polar orthorhombic (Pca2₁) Hf0.5Zr0.5O2 with (010) faces, 6 layers of cations thick, at its crystal's own lattice, with both faces ended alike. What changes is the ending.", "A free film of a compound in the phase polar orthorhombic (Pca2₁) with (010) faces, 6 layers of cations thick, at its crystal's own lattice, with 1 × (O added as a peroxide) on each face of the cell. What changes is the compound.", "A free film of Hf0.5Zr0.5O2 with faces that come from the fluorite cube's {100}, 6 layers of cations thick, at its crystal's own lattice, with 1 × (O added as a peroxide) on each face of the cell. What changes is the phase and its face.", "A free film of polar orthorhombic (Pca2₁) Hf0.5Zr0.5O2 with (010) faces, 6 layers of cations thick, at its crystal's own lattice, with n × (O added as a peroxide) on each face of the cell. What changes is the number n."], "method": "Plane-wave PAW DFT in VASP 6.6.1, with static nuclei and a 600 eV cutoff, on a neutral periodic film of Zr6Hf6O26 with 14 Å of vacuum and a dipole correction. It was cut from the crystal's r²SCAN+rVV10 structure (indexed on a cell of 5.248, 5.039 and 5.061 Å at 90.0°, 90.2° and 90.0°), with a face of 5.061 × 5.248 Å at 90.2°. Hf and Zr fill alternate planes, which cross the film. Energies are on a 2×2 k-mesh that is shifted off Γ. Levels are on a 2×2 one with Γ, which can miss a band's edge, and so are HSE06's energies, as differences from r²SCAN+rVV10's. One-shot HSE06 is HSE06's energy and levels on r²SCAN+rVV10's orbitals, without self-consistency. There is no vibrational energy, substrate or electrode. The learned potential PET-MAD, with an electrostatic term of ours, relaxed 369 arrangements of a face on 1 cut of the crystal, with the inside held, and then 48 whole films. It also relaxed 1 start made from the forms that like films take at another thickness or strain, in a smaller cell or in a like compound, or from its own with Hf and Zr exchanged. With steps from PET-MAD, r²SCAN+rVV10 relaxed 3 structures, and this is the lowest that keeps the phase. The others ended +0.01 and +0.02 eV from it. No larger cell was searched, and no other phase unless this film or a like one fell into it. Every atom was free, with no symmetry. The other functionals' values are single points on that structure and on its crystal's. By our own marks, a film keeps its phase if at most a twentieth of its middle layers' bonds break, as few are new, and as vectors they lie within 0.35 Å of the crystal's on average. A bond that moves by over 1.2 Å counts as broken.", "known_errors": ["We have no measured energy for this sort of ending.", "The crystals' ionisation energies in HSE06, one-shot or self-consistent, against 9 from photoemission on oxides and GaN: 7% off on average (our mark is 10%), and 3 are too large in size; the changes between them are 71% off (mark 50%), and 24 of 27 go the right way. This missed our marks.", "A search with twice the effort, from another seed, found a lower form, by over 0.02 J/m², in 3 of 34 films with an ending or moved ions that keep their phase. The largest gain was 0.09 J/m², or 8% of their mean surface energy.", "The records give the forms so found, but a film with no such start may have missed as much.", "In PBEsol, Quantum ESPRESSO's energies for each area differ from VASP's by 1.1% on average, in 82 of our bare films.", "On average over the 306 of our bare Hf0.5Zr0.5O2 films that had both, one-shot HSE06 differs from self-consistent HSE06 by 0.2% in the energy for each area, +0.05 eV (+0.6%) in the ionisation energy and +0.13 eV (+2.4%) in the gap."], "doubts": ["Some of these results are doubtful; see the notes after them."], "thickness_at_the_crystal's_density_nm": 1.51, "r²SCAN+rVV10_phase": "Of the 40 bonds that its middle has as cut, it has broken 0, and it has made 0 new. As vectors they lie 0.10 Å from the crystal's. The coordination there is 6.8. So it keeps its phase.", "energies": {"about": "The film's energy over that of its crystal and the gases, for the area of its two faces, so it's their mean. The cell takes up 1 O2, as free molecules at 0 K.", "surface_energy_J_per_m2": {"r²SCAN+rVV10": 2.218, "r²SCAN": 2.012, "PBEsol": 1.861, "LDA": 1.997, "one-shot HSE06": 1.981, "HSE06": 1.973, "spread_as_percent_of_the_main_value": 16}, "the_compound's_usual_phase": "monoclinic (P2₁/c)", "the_film's_energy_over_that_phase's_crystal_and_the_gases_meV_per_cation": {"r²SCAN+rVV10": 651.6, "r²SCAN": 610.6, "PBEsol": 569.6, "LDA": 595.1, "one-shot HSE06": 613.5, "HSE06": 611.8}, "its_own_crystal's_part_of_that_meV_per_cation": {"r²SCAN+rVV10": 38.7, "r²SCAN": 54.6, "PBEsol": 55.2, "LDA": 43.3, "one-shot HSE06": 66.1, "HSE06": 66.5}, "coverage": "3.76 × (O added as a peroxide) per nm²", "energy_of_the_change_from_the_bare_film_eV": {"for": "each (O added as a peroxide)", "r²SCAN+rVV10": 0.028, "r²SCAN": 0.084, "PBEsol": 0.094, "LDA": -0.045, "one-shot HSE06": 0.246, "HSE06": 0.24, "methods_agree_on_the_sign": "no"}}, "r²SCAN+rVV10_stress": {"about": "The film's stress beyond its crystal's, as the mean of its two faces. It's positive where a face would shrink, and x is along the cell's first axis.", "surface_stress_N_per_m": {"xx": 3.58, "yy": 3.9, "xy": -0.05}}, "r²SCAN+rVV10_polarisation": {"cations'_mean_shift_against_the_anions_along_x_y_and_the_normal_A": {"in_the_crystal": [-0.288, 0.015, 0.0], "in_the_film's_middle": [-0.269, 0.017, 0.0]}, "about_that_shift": "The film's is the crystal's, plus the mean change in each middle cation's offset from the centre of the 8 anions that are its nearest in the unstrained crystal.", "that_shift_in_the_middle_along_the_crystal's_as_percent_of_it": 93}, "levels_eV": {"the_top's_vacuum_over_the_bottom's": {"r²SCAN+rVV10": -0.11, "r²SCAN": -0.11, "PBEsol": -0.09, "LDA": -0.09, "HSE06": -0.11}, "about_the_edges": "Against the vacuum beside each face. The film's own edges are its last filled and first empty levels, wherever in the film they lie. The crystal's edges are those of the bulk, placed by the mean potential at the middle layers' cations, so they leave out surface states and confinement.", "the_film's_own_edges": {"r²SCAN+rVV10": {"top": {"ionisation_energy": 7.17, "electron_affinity": 3.17}, "bottom": {"ionisation_energy": 7.28, "electron_affinity": 3.27}, "gap": 4.01}, "one-shot HSE06": {"top": {"ionisation_energy": 8.08, "electron_affinity": 2.68}, "bottom": {"ionisation_energy": 8.18, "electron_affinity": 2.79}, "gap": 5.39}, "HSE06": {"top": {"ionisation_energy": 8.06, "electron_affinity": 2.78}, "bottom": {"ionisation_energy": 8.17, "electron_affinity": 2.89}, "gap": 5.28}}, "the_crystal's_edges": {"r²SCAN+rVV10": {"top": {"ionisation_energy": 7.67, "electron_affinity": 3.09}, "bottom": {"ionisation_energy": 7.77, "electron_affinity": 3.2}, "gap": 4.57}, "one-shot HSE06": {"top": {"ionisation_energy": 8.42, "electron_affinity": 2.62}, "bottom": {"ionisation_energy": 8.52, "electron_affinity": 2.73}, "gap": 5.8}, "HSE06": {"top": {"ionisation_energy": 8.42, "electron_affinity": 2.71}, "bottom": {"ionisation_energy": 8.53, "electron_affinity": 2.82}, "gap": 5.71}}, "change_in_the_crystal's_ionisation_energy_from_the_bare_film_as_the_faces'_mean": {"r²SCAN+rVV10": 0.0, "one-shot HSE06": -0.01, "HSE06": 0.01, "methods_agree_on_the_sign": "too close to tell"}, "a_triplet's_energy_over_this_state_in_r²SCAN+rVV10": "about 3.9. "}, "r²SCAN+rVV10_structure": {"about": "Coordinations are Hoppe's effective ones, with their weighted bond lengths. An anion's charge is Bader's, with its hydrogens'. A face's anions are those down to 1.2 Å under its outer layer of cations.", "space_group_within_0.05_A": "P1", "its_cut_leaves_two_like_faces": true, "the_crystal": {"coordination": 6.8, "bond_A": 2.139, "bader_charge_e": 2.67, "anions": ["4 O on 3 cations at 2.11 Å, -1.33 e", "4 O on 4 cations at 2.18 Å, -1.34 e"]}, "layers_of_cations_from_the_top": {"coordination": [5.9, 6.1, 6.8, 6.8, 6.2, 6.1], "bond_A": [2.12, 2.113, 2.138, 2.137, 2.119, 2.129], "bader_charge_e": [2.62, 2.67, 2.67, 2.67, 2.66, 2.62]}, "spacings_between_them_A": [2.553, 2.684, 2.352, 2.683, 2.553], "their_changes_from_the_crystal's_percent": [8.9, -0.4, 0.3, -0.5, 8.9], "each_face's_anions_and_any_foreign_ones_inside": {"top": ["1 O on 2 cations at 2.04 Å, -1.25 e", "1 O on 3 cations at 2.11 Å, -1.32 e", "1 O on 4 cations at 2.20 Å, -1.34 e", "2 O of a peroxide on 2 cations at 2.23 Å, -0.69 e"], "bottom": ["1 O on 2 cations at 2.03 Å, -1.25 e", "1 O on 3 cations at 2.12 Å, -1.32 e", "1 O on 4 cations at 2.21 Å, -1.34 e", "2 O of a peroxide on 2 cations at 2.22 Å, -0.68 e"]}, "cell_A": [[5.061, 0.0, 0.0], [-0.019, 5.248, 0.0], [0.0, 0.0, 29.0]], "fractional_positions": {"O": "0.3580 0.2372 0.7591; 0.5710 0.4359 0.7579; 0.9691 0.8092 0.7494; 0.4810 0.8371 0.6882; 0.9816 0.2546 0.6866; 0.4649 0.3376 0.6712; 0.0222 0.7369 0.6604; 0.6117 0.1093 0.6018; 0.0945 0.3442 0.5969; 0.5938 0.6294 0.5762; 0.1118 0.8617 0.5744; 0.4962 0.2691 0.5082; 0.0001 0.2348 0.5057; 0.4962 0.7675 0.4948; 0.9998 0.7323 0.4926; 0.6083 0.1316 0.4274; 0.0921 0.3556 0.4224; 0.5937 0.6505 0.4028; 0.1137 0.8746 0.4005; 0.5168 0.2654 0.3411; 0.9671 0.6703 0.3282; 0.4750 0.7458 0.3141; 0.9801 0.1677 0.3125; 0.4590 0.1858 0.2518; 0.0688 0.5722 0.2416; 0.8554 0.7691 0.2409", "Zr": "0.7112 0.0675 0.7267; 0.7635 0.4812 0.6317; 0.7520 0.9732 0.5415; 0.7429 0.4666 0.4598; 0.7505 0.9632 0.3660; 0.7146 0.4367 0.2832", "Hf": "0.2242 0.5604 0.7162; 0.2500 0.0425 0.6351; 0.2432 0.5351 0.5402; 0.2507 0.0291 0.4597; 0.2599 0.5264 0.3685; 0.1994 0.9257 0.2753"}}, "notes_on_the_results": {"doubts": ["The bare film that its change counts from is only metastable, 0.40 J/m² over one that has left the phase, in r²SCAN+rVV10."]}, "run_times": ["a crystal's r²SCAN+rVV10 relaxation in VASP, with steps from PET-MAD, 2 runs (12 atoms): 255 to 281 s each on 16 vCPUs (AMD EPYC, Intel Xeon).", "a search of the faces with the learned potential PET-MAD, 5 runs (36 to 38 atoms): 97 to 214 s each on 16 vCPUs (AMD EPYC, Intel Xeon).", "a film's r²SCAN+rVV10 relaxation in VASP, with steps from PET-MAD, 8 runs (36 to 38 atoms): 525 to 1,579 s each on 16 vCPUs (AMD EPYC, Intel Xeon).", "relaxations with the learned potential PET-MAD, 9 runs (36 to 38 atoms): 19 to 117 s each on 8 vCPUs (AMD EPYC, Intel Xeon).", "a film's single points in VASP, in r²SCAN+rVV10, r²SCAN, PBEsol and the LDA, with Bader's charges by critic2, 2 runs (36 to 38 atoms): 504 to 689 s each on 16 vCPUs (AMD EPYC, Intel Xeon).", "a film's r²SCAN+rVV10 single point in VASP, as a triplet (38 atoms): 1,772 s on 16 vCPUs (Intel Xeon).", "a film's one-shot HSE06 single point in VASP, after one in r²SCAN+rVV10, 2 runs (36 to 38 atoms): 336 to 392 s each on 16 vCPUs (AMD EPYC).", "a film's HSE06 single point in VASP, after one in r²SCAN+rVV10, 2 runs (36 to 38 atoms): 1,589 to 2,197 s each on 32 vCPUs (AMD EPYC, Intel Xeon).", "a crystal's single points in VASP, in r²SCAN+rVV10, r²SCAN, PBEsol and the LDA, with Bader's charges by critic2 (12 atoms): 218 s on 8 vCPUs (AMD EPYC).", "a crystal's one-shot HSE06 single point in VASP, after one in r²SCAN+rVV10, 3 runs (12 atoms): 122 to 210 s each on 8 vCPUs (AMD EPYC).", "a crystal's HSE06 single point in VASP, after one in r²SCAN+rVV10 (12 atoms): 890 s on 16 vCPUs (AMD EPYC).", "a crystal's single points in VASP, in r²SCAN+rVV10, r²SCAN, PBEsol and the LDA, with Bader's charges by critic2, 2 runs (12 atoms): 169 to 322 s each on 16 vCPUs (AMD EPYC).", "a crystal's HSE06 single point in VASP, after one in r²SCAN+rVV10, 2 runs (12 atoms): 929 to 1,161 s each on 32 vCPUs (AMD EPYC).", "a molecule's r²SCAN+rVV10 relaxation in VASP, with steps from PET-MAD, and its single points in the other functionals (2 atoms): 832 s on 16 vCPUs (AMD EPYC)."]}